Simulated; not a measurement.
{"material": "Ruddlesden–Popper Ca₅Zr₄O₁₃, stress-free", "wanted": "its permittivity, soft modes and gap, as a capacitor's dielectric", "series": ["Ruddlesden–Popper A₅Zr₄O₁₃, stress-free: A changes", "Ruddlesden–Popper Ca₅M₄O₁₃, stress-free: M changes", "Ruddlesden–Popper Caₙ₊₁ZrₙO₃ₙ₊₁, stress-free: n changes"], "method": "Plane-wave PAW DFT in VASP 6.6.1 (a patched build, r10), at 0 K and without spin, in a neutral periodic cell, Ca₁₀Zr₈O₂₆. It has a cutoff of 600 eV, mostly the GW potentials, a correction for Pulay stress, and 16 k-points, moved a quarter of a step off Γ. The learned potential PET-MAD searched for distortions from 34 shaken starts, and PBEsol relaxed its lowest minimum. Each functional relaxed the atoms and the lattice itself, and went on downhill wherever a vibration at Γ was unstable, alone or with a strain, whose stiffness was taken from the learned potential. So only distortions with this cell's period were tried. Force constants are by central differences: along all 129 directions in PBEsol, and along the soft and polar ones (22 in r²SCAN+rVV10 and 20 in the LDA) in the others, with PBEsol's between the rest. Optical permittivities and Born charges are by perturbation theory, which VASP doesn't have for meta-GGAs. So each permittivity that is labelled r²SCAN+rVV10 has that functional's structure and forces, but PBEsol's optical part and Born charges on that structure. For fields of 1 MV/cm, the atoms are relaxed at fixed strain under the field's forces on their zero-field Born charges, with the symmetry that the field leaves. Gaps are on a finer mesh through Γ. A hybrid's is for the r²SCAN+rVV10 structure, as PBEsol's gap there plus the hybrid's change from it on a coarse mesh. The dielectric-dependent hybrid is PBE0 with its share of exact exchange set to 1 over PBEsol's mean optical permittivity there.", "definitions": "Permittivities are relative and at fixed strain, for one domain with classical ions at 0 K, and have no part from moving walls, hopping defects or carriers. a, b and c are the conventional axes of the ideal Ruddlesden–Popper structure, as this cell deforms them. Where it shears them, values along a, b and c are along the three perpendicular directions that lie nearest to them. A mean is a third of the trace. A numerical range is for every force constant being 0.1 eV/Å² stiffer or softer, and a permittivity is given as over a value where a direction that carries a dipole is too flat to resolve. The permittivity between two fields is the change in electric displacement over the change in field, each applied to the relaxed cell. An axis's soft mode is the lowest transverse vibration that gives at least a tenth of the ions' permittivity along it, or else the one that gives most. Where several give about a tenth, a slight change in the forces can change which that is. A negative frequency is an imaginary one. A polar distortion is one that allows a polarisation which the ions on their ideal sites wouldn't, and may be only a dopant's off-centring. Shifts are from the nearest ideal sites, less the anions' mean shift. Their polarisation has no part from the electrons, and includes that of the atoms that move around a dopant or vacancy, which isn't ferroelectricity. Space groups hold within 0.012 Å, and coordinations are Hoppe's effective ones. A cell's framework is the bonds of the cations on Zr's sites, up to 1.3 times each one's mean length. The cell counts as its phase while it keeps most of the ideal framework's bonds, gains few others, and keeps roughly its shape, so it may be tilted, distorted, or rebuilt around a dopant.", "known_errors": ["Against measurements, where the first method is judged by marks that were set beforehand. In these checks alone, a cell with any polar distortion counts as having a 1/ε of 0, since none of the measured crystals is ferroelectric.", "1/ε of zirconates, hafnates, scandates and like perovskites at room temperature, in r²SCAN+rVV10, PBEsol and the LDA: 22 values are off by a mean 10%, 13% and 11%, or with signs −2.5%, −8% and −2.3% (mark 20%). That passes.", "1/ε between undoped oxides or their axes, in r²SCAN+rVV10, PBEsol and the LDA: 20 changes are off by 23%, 24% and 26% of their mean size (mark 50%); the sign is right in 20, 20 and 20 of 20 (mark 80%). That passes. Scored again afterwards, with each polar cell's own permittivity: 20 changes are off by 24%, 26% and 26% of their mean size; the sign is right in 20, 19 and 20 of 20.", "The permittivity in a field has no check against measurements for such oxides.", "Undoped oxides' soft modes at room temperature, in r²SCAN+rVV10, PBEsol and the LDA: 11 values are off by a mean 17%, 27% and 15%, or with signs −14%, −27% and −9% (mark 15%). That misses.", "Undoped oxides' lattice constants at room temperature, in r²SCAN+rVV10, PBEsol and the LDA: 12 values are off by a mean 0.2%, 0.3% and 1.2%, or with signs −0.2%, −0.3% and −1.2% (mark 0.5%). That passes.", "Undoped oxides' optical permittivity, which for the first method is PBEsol's on its structure, in r²SCAN+rVV10, PBEsol and the LDA: 7 values are off by a mean 15%, 16% and 15%, or with signs 15%, 16% and 15% (mark 10%). That misses.", "Undoped oxides' gaps, mostly optical ones, in HSE06, the dielectric-dependent hybrid, r²SCAN+rVV10, PBEsol and the LDA: 18 values are off by a mean 8%, 6%, 29%, 42% and 40%, or with signs −2.6%, 3.0%, −29%, −42% and −40% (mark 10%); 11 changes are off by 38%, 20%, 38%, 48% and 43% of their mean size (mark 50%); the sign is right in 10, 11, 10, 9 and 10 of 11 (mark 80%). That passes.", "A ferroelectric cell's permittivity is that of one frozen domain. So a dopant or strain that makes it more polar can lower it here, and yet raise it at room temperature, by bringing the Curie point nearer. No such permittivity has a check against measurements.", "A finer k-mesh moved a soft mode's force constant by up to 0.1 eV/Å² in rutile, anatase and SrTiO₃, which is about 3% of a permittivity of 100, and 30% of one of 1,000. Equivalent axes can differ by as much. Four cases were repeated whole on finer meshes, which moved their gaps by under 1%.", "In the first 63 repeats in Quantum ESPRESSO, with other potentials, PBEsol's 1/ε differed by a median 3%. Soft crystals differed more: KTaO₃'s permittivity was about 330 here and 2,500 there, and BaO's 109 and 75.", "The learned potential slightly favours polar forms. Of the first 135 cells that were searched again from another seed, two ended lower, by 1 and 4 meV per formula unit. "], "static_permittivity_along_a_b_c": {"r²SCAN+rVV10": [27.0, 27.0, 27.8], "PBEsol": [29.2, 29.2, 30.5]}, "mean_static_permittivity": {"r²SCAN+rVV10": 27.3, "PBEsol": 29.7}, "optical_permittivity_along_a_b_c": {"PBEsol on the r²SCAN+rVV10 structure": [4.54, 4.54, 4.44], "PBEsol": [4.54, 4.54, 4.44]}, "along c (the most polarisable axis in PBEsol)": {"static_permittivity's_numerical_range": {"r²SCAN+rVV10": [26.7, 29.2], "PBEsol": [29.1, 32.3]}, "permittivity_between_fields_of_±1_MV_per_cm": {"r²SCAN+rVV10": 27.7, "PBEsol": 30.7}, "polarisation_gained_in_each_field_uC_per_cm2": {"r²SCAN+rVV10": [2.37, 2.37], "PBEsol": [2.63, 2.63]}, "energy_stored_in_each_field_J_per_cm3": {"r²SCAN+rVV10": [1.18, 1.18], "PBEsol": [1.31, 1.31]}}, "its_share_of_the_ions'_permittivity": {"r²SCAN+rVV10": [0.19, 0.19, 0.26], "PBEsol": [0.12, 0.12, 0.31]}, "the_cell's_lowest_and_highest_optical_vibration_per_cm": {"PBEsol": [68, 752]}, "gap_eV": {"r²SCAN+rVV10": 4.61, "PBEsol": 4.06, "HSE06": 5.72, "dielectric-dependent hybrid": 6.2}, "dielectric-dependent_hybrid's_share_of_exact_exchange": 0.222, "space_group": {"r²SCAN+rVV10": "Cmc2_1, with a polar distortion", "PBEsol": "Cmc2_1, with a polar distortion", "LDA": "Cmc2_1, with a polar distortion"}, "a_b_c_A": {"r²SCAN+rVV10": [4.017, 4.017, 35.739], "PBEsol": [4.009, 4.009, 35.655]}, "angles_deg": {"r²SCAN+rVV10": [90.0, 90.0, 91.9], "PBEsol": [90.0, 90.0, 91.8]}, "volume_per_formula_unit_A3": {"r²SCAN+rVV10": 288.23, "PBEsol": 286.35}, "mean_polar_shift_of_Zr_along_a_b_c_A": {"r²SCAN+rVV10": [-0.022, 0.022, 0.0], "PBEsol": [-0.023, 0.023, 0.0]}, "polarisation_of_the_ions'_shifts_by_formal_charges_uC_per_cm2": {"r²SCAN+rVV10": 8.4, "PBEsol": 8.5}, "mean_angle_at_the_anions_that_join_octahedra_deg": {"r²SCAN+rVV10": 145.3, "PBEsol": 145.2}, "what_explains_them_in_r²SCAN+rVV10": {"by_element": {"Ca": {"mean_bond_A": 2.406, "shortest_bond_A": 2.251, "coordination": 5.9, "largest_shift_A": 0.43, "mean_PBEsol_born_charge_along_a_b_c_e": [2.4, 2.4, 2.43]}, "Zr": {"mean_bond_A": 2.099, "shortest_bond_A": 2.07, "coordination": 6.0, "largest_shift_A": 0.2, "mean_PBEsol_born_charge_along_a_b_c_e": [5.79, 5.79, 5.45]}, "O": {"largest_shift_A": 0.76, "mean_PBEsol_born_charge_along_a_b_c_e": [-2.71, -2.7, -2.61]}}, "framework's_bonds": {"ideal": 48, "lost": 0, "new": 0}, "valence_edge": {"over_the_mean_potential_at_the_oxygen_cores_eV": 121.37, "elements'_shares": {"O": 0.94}}, "conduction_edge": {"over_the_mean_potential_at_the_oxygen_cores_eV": 125.98, "elements'_shares": {"Zr": 0.84, "Ca": 0.08, "O": 0.08}}}, "second_code": {"method": "PBEsol in Quantum ESPRESSO 7.5, with PseudoDojo's norm-conserving potentials at 100 Ry, on VASP's PBEsol structure and k-points. It has its own optical permittivity, Born charges and forces, with the ions free only along VASP's responses to fields. A negative inverse means that this structure is unstable there.", "1000_over_each_principal_static_permittivity": {"VASP": [32.8, 33.7, 34.7], "Quantum ESPRESSO": [32.4, 33.3, 34.1]}, "mean_optical_permittivity": {"VASP": 4.51, "Quantum ESPRESSO": 4.49}, "its_pressure_less_VASP's_GPa": -0.2}, "r²SCAN+rVV10_structure": {"cell_A": [[3.951, 3.951, 0.0], [4.082, -4.082, 0.0], [-1.976, -1.976, -17.87]], "fractional_positions": {"Ca": "0.2135 0.4422 0.4372; 0.0989 0.5524 0.2222; 0.0127 0.4486 0.0000; 0.7236 0.9422 0.4372; 0.2865 0.9422 0.5628; 0.6233 0.0524 0.2222; 0.4011 0.0524 0.7778; 0.4873 0.9486 0.0000; 0.7764 0.4422 0.5628; 0.8767 0.5524 0.7778", "Zr": "0.3320 0.4985 0.6643; 0.4439 0.5005 0.8883; 0.1680 0.9985 0.3357; 0.8322 0.9985 0.6643; 0.0561 0.0005 0.1117; 0.9445 0.0005 0.8883; 0.6678 0.4985 0.3357; 0.5555 0.5005 0.1117", "O": "0.1228 0.2017 0.6397; 0.0168 0.7017 0.6397; 0.2602 0.1995 0.9139; 0.1537 0.6995 0.9139; 0.3790 0.5456 0.5540; 0.2797 0.4581 0.7770; 0.4832 0.2017 0.3603; 0.6510 0.3056 0.6897; 0.3463 0.1995 0.0861; 0.7338 0.3002 0.8628; 0.1210 0.0456 0.4460; 0.6749 0.0456 0.5540; 0.2203 0.9581 0.2230; 0.9973 0.9581 0.7770; 0.8911 0.0429 0.0000; 0.3772 0.7017 0.3603; 0.5387 0.8056 0.6897; 0.2398 0.6995 0.0861; 0.6289 0.8002 0.8628; 0.8490 0.8056 0.3103; 0.9613 0.3056 0.3103; 0.7662 0.8002 0.1372; 0.8711 0.3002 0.1372; 0.8251 0.5456 0.4460; 0.5027 0.4581 0.2230; 0.6089 0.5429 0.0000"}}, "run_times": ["a search with the learned potential PET-MAD, 3 runs (16 to 44 atoms): 34 to 214 s each on 16 vCPUs (AMD EPYC).", "PBEsol permittivity and Born charges by perturbation theory in Quantum ESPRESSO (44 atoms): 7,856 s on 32 vCPUs (AMD EPYC).", "PBEsol forces on displaced atoms in Quantum ESPRESSO, 3 runs (44 atoms): 931 to 1,416 s each on 32 vCPUs (AMD EPYC, Intel Xeon)."]}